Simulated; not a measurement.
{"formula": "FePS", "space_group": "P2_1/c", "property": "band gap", "method": {"name": "HSE06, without phonons or spin–orbit coupling, but for the values that name the coupling", "program": "dft", "known_error": "In our tests on eight compounds of Cr, Fe, Co or Ni without moments, HSE06's gap was always wider than the measured one, by 0.5 to 2.3 eV, about as much as it lay above plain r²SCAN's."}, "notes": ["If this gap lies between the filled and the empty d levels of Fe, HSE06 may overstate it, since in pyrite it sets such levels over 1 eV farther apart than GW does (Zhang and Jiang, 2021, Front. Chem. 9, 747972).", "Coordinates of k are in the reciprocal axes of the conventional cell."], "caution": "The crystal's structure or ground state is in some doubt; see the notes after the results.", "structure": {"cell": {"a": 5.499, "b": 5.489, "c": 5.543, "beta": 111.1}, "sites": [["Fe", "4e", 0.2235, 0.0008, 0.2074], ["P", "4e", 0.3524, 0.6263, 0.1266], ["S", "4e", 0.1596, 0.1255, 0.8161]], "relaxed_in": "r²SCAN", "starting_structure": "a calculated one from the Materials Project"}, "values": {"band_gap_eV": 1.19, "gap_type": "indirect", "valence_top_at": "zone-boundary point k = (0.5, 0.5, −0.5)", "conduction_bottom_at": "Γ", "least_direct_gap_eV": 1.59, "least_direct_gap_at": "Γ", "band_gap_with_spin_orbit_eV": 1.18}, "measured": ["Measured: band gap 0.25 eV (arsenopyrite type, ceramic, thermal gap, from data above 500 K, resistivity versus temperature)."], "ground_state": {"method": "r²SCAN", "program": "dft", "energy_above_hull_meV_per_atom": 37, "band_gap_eV": 0.67, "magnetic_order": "none"}, "notes_on_the_results": {"notes": ["The gap with spin–orbit coupling is HSE06's, less the 0.01 eV that the coupling takes from the gap in r²SCAN on this structure.", "The remaining notes are on the crystal's structure and ground state.", "The crystal lies 37 meV per atom above another structure of this formula, one from our own calculations in space group P2_1/c too but with its atoms arranged differently."]}, "run_times": {"this_property": ["HSE06 single point with band energies (12 atoms, 96 k-points, bands at 4 k-points): 52 s on 16 vCPUs (AMD EPYC).", "r²SCAN+SOC single point with band energies (12 atoms, 96 k-points, with a search for the band edges): 98 s on 16 vCPUs (AMD EPYC).", "Together these used 40 vCPU-minutes.", "Of these, the runs added for a study of the band edges with spin–orbit coupling used 26 vCPU-minutes."]}}